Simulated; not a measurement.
{"formula": "Ca2Pd2Ag", "space_group": "Immm", "property": "surface energy and work function", "of": {"face": "(1 0 1)", "termination": "half a plane of Ag, with Ca at 0.80 Å beneath it as cut"}, "method": {"name": "r²SCAN on a slab", "program": "dft", "known_error": "In our r²SCAN tests, work functions were 0.2 eV too low on average and up to 0.7 (37 faces of 16 crystals), and five elements' mean surface energies within 21% of measurement; compounds' are untested."}, "notes": ["The surface stress is rough: in our test on one face of a metal, it went from 0.8 to 1.9 N/m with the mesh and the thickness.", "The cut leaves half of one plane on each side, and a face that ends in a whole plane can have very different values.", "The cut breaks 14.5 Ca–Ag (3.36 Å), 14.5 Ca–Pd (3.12 Å), 10.9 Ca–Ca (3.41 to 3.74 Å) and 7.2 Pd–Ag (2.73 Å) bonds per nm², for the two new faces together.", "The slab is bare and stoichiometric. A learned potential (PET-OMat) chose its cut and starting positions, from which r²SCAN relaxed it. A reconstruction may have been missed, and no other thickness was tried."], "values": {"surface_energy_J_per_m2": 0.97, "work_function_eV": 2.99, "tensile_surface_stress_averaged_over_directions_N_per_m": 1.3, "outer_atoms_move_out_from_slab_middle_A": {"Ag": -0.22}}, "structure": {"cell": {"a": 4.475, "b": 5.787, "c": 8.421}, "sites": [["Ca", "4i", 0, 0, 0.2975], ["Pd", "4g", 0, 0.2689, 0], ["Ag", "2b", 0, 0.5, 0.5]], "relaxed_in": "r²SCAN", "starting_structure": "a calculated one from the Materials Project", "slab": {"atoms": 40, "thickness_A": 15.8, "surface_cell": {"a": 5.58, "b": 9.9, "gamma": 92.5}}}, "ground_state": {"method": "r²SCAN", "program": "dft", "energy_above_hull_meV_per_atom": 0, "magnetic_order": "none"}, "notes_on_the_results": {"notes": ["Another cut of this face gives 0.99 J/m², as the mean of its two sides."]}, "run_times": {"this_property": ["The learned potential PET-OMat, first guess at the structure, which DFT may not use (5 atoms): 8 s on 4 vCPUs (Intel Xeon).", "The learned potential PET-OMat, screening and relaxations of candidate slabs, 3 runs (at most 112 atoms): from 34 s (1 face) to 78 s (12 faces) on 16 vCPUs, summing to 2.5 min.", "r²SCAN relaxation in a fixed cell, 2 runs (cell with vacuum): 42 s (15 atoms, 81 k-points, 3 steps) and 96 s (20 atoms, 63 k-points, 4 steps) on 4 vCPUs (Intel Xeon).", "r²SCAN single point, 5 runs: from 45 s (15 atoms, 169 k-points, cell with vacuum) to 2.0 min (20 atoms, 130 k-points, cell with vacuum) on 4 vCPUs, summing to 6.2 min.", "r²SCAN relaxation in a fixed cell, 3 runs (cell with vacuum, 4 steps): from 25 s (20 atoms, 49 k-points) to 1.7 min (40 atoms, 28 k-points) on 16 vCPUs, summing to 3.0 min.", "r²SCAN single point, 4 runs: from 25 s (20 atoms, 100 k-points, cell with vacuum) to 64 s (40 atoms, 60 k-points, cell with vacuum) on 16 vCPUs (AMD EPYC), summing to 2.9 min.", "r²SCAN single point (5 atoms, 1,700 k-points): 44 s on 4 vCPUs (Intel Xeon).", "Together these used 2.9 vCPU-hours.", "These runs were for 5 cuts of its faces together."]}}